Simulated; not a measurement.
{"formula": "Ca3Si2O7", "space_group": "P2_1/c", "property": "refractive index and optical absorption", "method": {"name": "r²SCAN by independent particles, moved to HSE06's gap, without excitons, local fields, phonons or spin–orbit coupling", "program": "dft", "known_error": "In our tests on 54 crystals with direct gaps over 1.2 eV, it missed the refractive index measured below the gap by 3% on average, while Abbe numbers were about a quarter too high, and absorption near the edge was often only half the measured."}, "notes": ["The onsets share the error of HSE06's gap. In our tests on 19 crystals other than halides to which it gave over 6 eV, HSE06 missed the measured gap, mostly an edge of absorption, by 0.65 eV on average, and was usually too narrow.", "The remaining notes are on the crystal's structure and ground state.", "The gap in r²SCAN is typically 20 to 30% too narrow, by our tests."], "values": {"refractive_index_at_long_wavelengths": 1.65, "electronic_permittivity": 2.73, "refractive_index_at_589_nm": 1.67, "refractive_index_at_589_nm_by_polarisation": {"at 57° from a": 1.66, "along b": 1.67, "at 28° from c": 1.67}, "birefringence_at_long_wavelengths": 0.013, "birefringence_at_589_nm": 0.013, "abbe_number": 63, "onset_of_direct_absorption_at_1_per_μm_eV": 6.68, "onset_above_band_gap_eV": 0.51, "onset_of_direct_absorption_at_10_per_μm_eV": 7.55, "direct_absorption_at_589_nm_per_μm": 0, "efficiency_of_an_ideal_solar_cell_0.5_μm_thick_by_direct_absorption_percent": 0.0}, "measured": ["Measured: refractive index 1.644 (rankinite, at 589 nm, biaxial crystal).", "Measured: size of the birefringence 0.009 (rankinite, single crystal, at 589 nm)."], "structure": {"cell": {"a": 7.859, "b": 8.89, "c": 10.56, "beta": 119.5}, "sites": [["Ca", "4e", 0.2094, 0.0751, 0.1684], ["Ca", "4e", 0.285, 0.0929, 0.8411], ["Ca", "4e", 0.2896, 0.5587, 0.0089], ["Si", "4e", 0.0161, 0.2156, 0.4102], ["Si", "4e", 0.4324, 0.734, 0.296], ["O", "4e", 0.0266, 0.1036, 0.9015], ["O", "4e", 0.0671, 0.163, 0.5729], ["O", "4e", 0.1568, 0.1415, 0.3569], ["O", "4e", 0.21, 0.6542, 0.2029], ["O", "4e", 0.4213, 0.6021, 0.857], ["O", "4e", 0.451, 0.1021, 0.089], ["O", "4e", 0.4924, 0.2391, 0.3217]], "relaxed_in": "r²SCAN", "starting_structure": "a measured one from the Crystallography Open Database"}, "ground_state": {"method": "r²SCAN", "program": "dft", "energy_above_hull_meV_per_atom": 5, "magnetic_order": "none"}, "notes_on_the_results": {"notes": ["Every transition is moved up by 1.08 eV, which makes the least direct gap 6.17 eV, as in HSE06. That is also its band gap.", "The transition across r²SCAN's least direct gap, at Γ, is weak: its Kane energy 2|p|²/m is 0.03 eV, as a mean over polarisations. The first transition at that point whose mean Kane energy is 1 eV or more lies 2.58 eV higher.", "Direct absorption that is under 1 per μm, but can still matter in a thick piece, begins at the least direct gap of 6.17 eV.", "The polarisations' onsets lie close together: their spread, from where one reaches 1 per μm to where all do, is 0.06 eV.", "Up to 13 eV, the mean ε₂, smoothed, has a peak of 3.8 at 10.6 eV."]}, "run_times": {"this_property": ["HSE06 single point (48 atoms, 12 k-points): 2.7 min on 16 vCPUs (AMD EPYC).", "r²SCAN single point with independent-particle optics, 2 runs (48 atoms, 24 k-points): 31 s (1 k-point for the optics, 148 empty bands) and 11 min (199 empty bands) on 16 vCPUs.", "Together these used 3.8 vCPU-hours."]}}